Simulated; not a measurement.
{"formula": "Er2CoSi2", "space_group": "C2/m", "property": "Bader charges", "method": {"name": "r²SCAN, with Bader's analysis of the density", "program": "our DFT code", "known_error": "In our tests on ten compounds of lanthanides with 4f in the core, our DFT code's charge on the lanthanide was 0.03 to 0.08 e higher than VASP's, and no other element's differed by more."}, "notes": ["Sites are numbered by element in the order of the structure's list, and are given only where an element's atoms differ by 0.05 e or more.", "A Bader charge is not an oxidation state: in a salt it's usually smaller, and in an alloy it also counts how the atoms share the space.", "Our own script averages the atoms' charges, and gives any maximum of the density on a bond between two like atoms of a non-metal or metalloid to those atoms.", "Electrons between the atoms, as in an electride, count as an atom's unless the density has a maximum there.", "The remaining notes are on the crystal's structure and ground state.", "Er is calculated as trivalent, with its 4f electrons held in the core, so their moment and levels are left out. Its PAW file is pslibrary's, regenerated with an added f projector that was set by agreement with VASP.", "r²SCAN puts the magnetic metals Cr, Fe and Co too low in energy beside many of their compounds, so one that has been made can seem unstable, most of all where that element is among its competing phases.", "r²SCAN can give a metal moments that are too large, or that the real one lacks, and can choose the wrong order."], "caution": "The crystal's structure or ground state is in some doubt; see the notes after the results.", "values": {"mean_charges_e": {"Er": 1.46, "Co": -0.67, "Si": -1.13}, "charges_of_unlike_sites_e": {"Er1": 1.51, "Er2": 1.42, "Si1": -0.75, "Si2": -1.51}, "mean_basin_volumes_Å3": {"Er": 16.2, "Co": 15.6, "Si": 21.5}}, "structure": {"cell": {"a": 10.217, "b": 4.126, "c": 9.884, "beta": 119.07}, "sites": [["Er", "4i", 0.0025, 0, 0.3288], ["Er", "4i", 0.1876, 0, 0.1037], ["Co", "4i", 0.2713, 0, 0.6265], ["Si", "4i", 0.349, 0, 0.4346], ["Si", "4i", 0.4964, 0, 0.1254]], "relaxed_in": "r²SCAN", "starting_structure": "a measured one from the Crystallography Open Database"}, "ground_state": {"method": "r²SCAN", "program": "our DFT code", "energy_above_hull_meV_per_atom": 3, "magnetic_order_without_4f_moments": "ferrimagnetic"}, "notes_on_the_results": {"notes": ["The remaining notes are on the crystal's structure and ground state.", "In its magnetic order, a distortion shifts atoms by up to 0.03 Å, which is averaged out in the structure that is given."]}, "run_times": {"this_property": ["Our DFT code, r²SCAN single point with Bader charges (20 atoms, 270 k-points, spin-polarised): 1.8 min on 16 vCPUs (AMD EPYC)."]}}